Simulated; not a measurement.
{"formula": "CoCrS2", "space_group": "P-4m2", "property": "optical response and colour of a metal", "method": {"name": "r²SCAN+rVV10", "program": "dft", "known_error": "In our tests on 21 metals, its reflectance near 633 nm missed the measured one by 4 percentage points in the median, but by 19 to 28 in copper, TiN and AuAl₂, and in an earlier test by 38 in VN."}, "notes": ["The spectrum is that of independent particles, without local fields or spin–orbit coupling. The free electrons' damping isn't calculated, but taken as 0.1 eV. The transitions between bands are smeared by 0.1 eV, and their lifetimes, which would smooth peaks and dips, are left out.", "A reflectance is a flat surface's at normal incidence, and the colour is that of its mirror reflection in daylight. They and ε are means over polarisations. The film is free-standing and has that mean ε, and the sunlight is AM1.5G. The sphere is far smaller than the wavelength, and a value for a range is a mean over photon energy.", "These are the figures of the magnetic order that is given, and can change much with that order. The plasma energy and colour can be far off if the moments are false. Local fields would change ε most for light polarised perpendicular to its layers.", "The lowest plasmon is taken as the first energy at which ε₁ rises through zero with an ε₂ under 2, or under 5 if that zero is sharp. The strongest peak of energy loss can lie far higher. Over 8 eV ε₁ often grazes zero, so the plasmon can be many eV wide, and another zero could have counted. Its energy hasn't been tested against measurement.", "The remaining notes are on the crystal's structure and ground state.", "Without a U, r²SCAN+rVV10 can turn an insulating sulfide or selenide with moments into a metal, as r²SCAN did GaV₄S₈ in our tests, though most such metals had no gap in HSE06 either.", "r²SCAN+rVV10 can give a metal moments that are too large, or that the real one lacks, and can choose the wrong order.", "r²SCAN puts the magnetic metals Cr, Fe and Co too low in energy beside many of their compounds, so this crystal's energy above the hull may be too high."], "caution": "The crystal's structure or ground state is in some doubt; see the notes after the results.", "values": {"unscreened_plasma_energy_of_free_electrons_eV": 1.87, "least_unscreened_plasma_energy_over_polarisations_eV": 0.04, "polarisation_of_plasmon_and_onset": "across c", "lowest_plasmon_eV": 20.96, "interband_onset_eV": null, "reflectance_percent": {"450 nm": 39, "550 nm": 33, "633 nm": 32, "650 nm": 33}, "permittivity_at_633_nm": {"ε1": 7.6, "ε2": 8.1}, "interband_ε2": {"0.5 eV": 6.8, "0.75 eV": 4.7, "1 eV": 9.0, "1.25 eV": 11, "1.5 eV": 7.7, "2 eV": 7.7, "3 eV": 9.9, "5 eV": 3.5}, "colour_CIELAB": {"L*": 64, "a*": 0, "b*": -8, "C*": 8}, "sunlight_absorbed_by_an_opaque_piece_percent": 65, "daylight_through_a_10_nm_film_percent": 42, "width_of_hyperbolic_range_eV": 0.02, "absorption_of_a_small_sphere_in_water_um2_per_um3": {"400 to 700 nm": 12, "700 to 1350 nm": 4.6}, "mean_interband_ε2_from_800_to_2500_nm": 7.9}, "structure": {"cell": {"a": 3.764, "c": 5.053}, "sites": [["Co", "1a", 0, 0, 0], ["Cr", "1b", 0.5, 0.5, 0], ["S", "2g", 0, 0.5, 0.2491]], "relaxed_in": "r²SCAN+rVV10", "starting_structure": "a calculated one from the Alexandria database"}, "ground_state": {"method": "r²SCAN+rVV10", "program": "dft", "energy_above_hull_meV_per_atom": 213, "magnetic_order": "antiferromagnetic", "kind_of_order_is_decided_in_this_method": false}, "notes_on_the_results": {"notes": ["The free electrons' plasma energy is 1.87 eV (2.3 across c and 0.0 along c). The plasmon is given for light polarised across c, where the crystal conducts best. That polarisation's ε₁ first rises through zero at 0.57 eV, but with an ε₂ of 12 that is too damped to count as a plasmon. The lowest zero that is sharp, or has little loss, is the plasmon at 20.96 eV.", "Up to 8 eV, the mean ε₂ of the transitions between bands has local peaks of 11 at 1.2 eV, 13 at 2.7 eV and 6.5 at 6.2 eV. For light polarised across c, the ε₂ of the transitions between bands is already over 1 at 0.3 eV, the lowest energy that is looked at, so no onset is given. A clear window, in which it stays under 1 just above the plasmon, is looked for only where the plasmon lies under 5 eV.", "At 633 nm, by axis, ε is 8.6 + 10i across c and 5.6 + 4.1i along c. Depending on the polarisation, it reflects 37% across c and 23% along c, a contrast of 14 points.", "Between 0.5 and 5 eV, a small sphere of it in water absorbs with its most prominent peak at 3.80 eV, where its cross-section for each volume is 50 μm² per μm³ and ε is −1.2 + 4.7i for the polarisation that absorbs most. The sphere's plasmon needs ε₁ near −3.5 and a small ε₂.", "From 2.84 eV to 3.96 eV, ε₁ is negative for one polarisation and positive for another, and that is the widest of several such stretches. But to count as hyperbolic it has to be larger in size than ε₂ in both, and no such range is 0.05 eV wide. Within that stretch it comes nearest at 3.36 eV, where ε is −2.9 + 8.1i across c and 4.5 + 1.9i along c.", "The remaining notes are on the crystal's structure and ground state.", "The magnetic order is undecided, since the lowest states are too close to rank with confidence."]}, "run_times": {"this_property": ["r²SCAN+rVV10 single point with independent-particle optics (8 atoms, 1,568 k-points, 63 empty bands, spin-polarised): 14 min on 16 vCPUs (AMD EPYC)."]}}